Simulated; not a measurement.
{"property": "capture of carriers at a defect's level", "host": "monoclinic HfO₂", "formula": "HfO2", "space_group": "P2_1/c", "defect": "Sc on a site of Hf next to Si on a site of Hf", "symbol": "Sc_Hf–Si_Hf", "level": "(-1/-2)", "method": "Every value is calculated by DFT, and not measured, in our plane-wave PAW DFT code. Each is under its method's name: the screened hybrid HSE06; DD-r²SCAN, which is r²SCAN with a share of 1/ε∞ = 0.22 of unscreened exact exchange; the middle-range hybrid HISS; or plain r²SCAN, whose gap is too narrow. The cell has 144 sites, on r²SCAN's lattice, with one mean-value k-point and smooth cutoffs centred on 510 eV (HSE06 and HISS) and 540 eV (DD-r²SCAN and r²SCAN). Each charge's start came from a search of many sites, shapes and spins in r²SCAN and HSE06, on an earlier build. HSE06 relaxed those starts. To find two states that a downhill path joins, one charge's structure is then given the other charge and relaxed. Each method relaxed both states at those spins, and followed each along the line through the minima, with closed shells kept unpolarised. Lower electronic states were searched for at both minima's structures, and not at the other points. The points take a looser SCF tolerance than the default, which moved a test's energy by under 0.2 meV. Where the carrier leaves its orbital on the defect, the difference of the two curves is extended as a straight line. Levels have Kumagai and Oba's correction (Phys. Rev. B 89, 195205), and count from that method's own band edges. The ions beyond the cell are added, as a second vibration that a point charge displaces, to the relaxation energies, Huang–Rhys factors, light, barriers and cross-sections. Cross-sections follow Alkauskas, Yan and Van de Walle (Phys. Rev. B 90, 075202), on each method's anharmonic curves. All take HSE06's electron–phonon coupling with the bands within 26 meV of the edge, uncorrected for the cell's charge, and a point charge's Sommerfeld factor at HSE06's harmonic mean mass. That analysis is by our own code. There is no spin–orbit coupling, dispersion term, vibrational entropy or narrowing of the gap by vibrations.", "lab_check": {"result": "This kind missed most of the marks that were set before it was compared with measurements. Only its levels passed. The figures are HSE06's, mostly for Si, Ge and GaN, and no gate oxide or silicon nitride was checked.", "levels": "Passed in HSE06 and DD-r²SCAN, and missed in the other two. 55 of 57 were found, and missed by 0.13 eV on average (10% of the gap), and by up to 0.67. DD-r²SCAN's missed by 0.13, HISS's by 0.18 and r²SCAN's by 0.28. Differences within a host missed by 0.14 eV, which is 90% of their mean size, though those over 0.2 eV had the right sign in 93% of pairs. The only three in oxides (Ga₂O₃ and ZnO) were all about 0.4 eV too shallow (34 to 71% of their depth). HSE06's gaps of GaN and AlN are 8% too narrow, and the other hybrids' 5 to 16% too wide. Oxides' gaps may be further off.", "relaxation_energies": "Missed. 20 were too large by 0.17 eV on average (53% of the measured mean), as an offset and not a factor, and the other hybrids' were larger still. In GaN about 0.07 eV of that comes from how the measured ones are defined. Changes within a host were good to 28%, and those over 0.1 eV had the right sign in 96% of pairs. Ten phonon energies were 37% too low, largely as they leave out the ions beyond the cell.", "light": "Missed. All 16 energies were too low, by 0.45 eV on average (17%; DD-r²SCAN's missed by 12% and HISS's by 11%) and by up to 1.3 in ZnO, though changes over 0.2 eV within a host all had the right sign. Ten widths in GaN were within 11% on average, but their order was unreliable.", "cross_sections": "Missed badly. 30 of 44 got a value. The 16 that release under three times their relaxation energy were off by a median factor of 10, and by up to 10⁵. The other 14 were off by a median factor of about 6,000, and by up to 10¹⁰ or more, nearly all too low, as were all 7 at attractive centres.", "barriers": "Missed. The cross-sections' own had a value for only 11, which missed by 0.02 eV on average, or as much as their size. Of the 16 classical barriers on the curves, 8 were under 0.1 eV, and the rest were 0.12 to 2.3 eV. So a high barrier or a small cross-section here doesn't show that the real capture is slow."}, "known_error": "A random sample, of 69 levels of 25 defects, was repeated in HSE06 in a cell about twice as large, at one k-point. In gaps over 2 eV the levels moved by 0.3% of the gap on average, the relaxation energies by 1.5% of their mean and the barriers by 5% of theirs. In narrower gaps those were 1.3%, 7% and 27%, the last mostly in a few cases. Cross-sections typically moved under twofold, but at worst by over 10⁵ (in Ge). By the later, fuller set of those repeats, about one in nine distances between the minima, and one in seven Huang–Rhys factors, moved by 10% or more. Searching 26 crossings in all coordinates changed their barriers by about 20% of their mean, and lowered 5 by over 0.1 eV. In a small cell, VASP's HSE06 repeated 172 sums of the two relaxation energies to 0.3% of their mean in the wider gaps, and to 0.5% in the narrower. In one more it ended in another electronic state, and was 55% higher. A barrier that rests on an extended curve is rough. Searching 61 defects again, with three times the random moves, found a lower state at 7 of their 183 stable charges (4%).", "definitions": "Q is the mass-weighted distance along the straight line from the higher charge's minimum (x = 0) to the lower's (x = 1). A charge's relaxation energy is its energy at the other's structure above its own minimum. Its phonon energy is from the cell's curvature along Q about that minimum, and its Huang–Rhys factor counts the phonons in its relaxation. A barrier on the curves is the least classical energy at which the two states meet, with the carrier at its band's edge. Tunnelling or a crossing off the line can make a real activation energy far lower, and a repulsive centre's field adds to it. Marcus's is (released − λ)²/4λ, for the mean relaxation energy λ, where the two are within twofold. A capture is inverted if it releases more than the final charge's relaxation energy. Light's energies are vertical ones, between the level and that band's edge. They're given where they lie in the gap and both charges keep the carrier on the defect, and don't show that it glows. A width is at half height, for a Gaussian. It takes one vibration along the line for all those in the cell, and so is narrower than they would give wherever soft and stiff ones both take part. A cross-section is for direct capture by many phonons alone, into one final structure, and is the coefficient over √(3kT/m), with the density-of-states mass. It leaves out capture through excited or hydrogen-like states, other vibrations, Auger capture and light, so a real one can be far larger. The carrier is taken to be in its band, though many oxides trap holes by themselves. A host's atom between the sites, with an empty site beside it, has sometimes just swung aside by about 1 Å, with its bonds whole. A small v is a vacancy.", "notes_with_values_in_HSE06_unless_they_name_another_method": ["In this host HSE06 traps a hole with no defect, about 0.11 eV from its band's edge. So a defect binds one only by as much as its level is deeper than that.", "Some of these results are doubtful; see the notes after them."], "band_gap_eV": {"HSE06": 5.72, "DD-r²SCAN": 6.58, "HISS": 6.58, "r²SCAN": 4.59}, "level_above_valence_band_eV": {"HSE06": 4.64, "DD-r²SCAN": 4.95, "HISS": 5.21, "r²SCAN": 3.79}, "distance_between_the_minima_u½Å": {"HSE06": 6.42, "DD-r²SCAN": 6.58, "HISS": 6.54, "r²SCAN": 6.29}, "longest_move_of_an_atom_Å": {"HSE06": 0.71, "DD-r²SCAN": 0.74, "HISS": 0.75, "r²SCAN": 0.69}, "part_of_each_relaxation_energy_from_ions_beyond_the_cell_eV": 0.28, "states": [{"charge": -1, "net_spin_μB": 0, "structure_in_HSE06": "One Sc lies on a 7-fold site of Hf, with 7 O at 2.05 to 2.31 Å. One Si lies on a 7-fold site of Hf, with 5 O at 1.73 to 1.93 Å. Those two atoms are 3.04 Å apart.", "relaxation_energy_eV": {"HSE06": 1.83, "DD-r²SCAN": 1.85, "HISS": 1.93, "r²SCAN": 1.69}, "phonon_energy_meV": {"HSE06": 39, "DD-r²SCAN": 40, "HISS": 41, "r²SCAN": 37}, "Huang_Rhys_factor": {"HSE06": 44.0, "DD-r²SCAN": 43.0, "HISS": 44.0, "r²SCAN": 41.0}}, {"charge": -2, "net_spin_μB": 1, "structure_in_HSE06": "One Sc lies on a 7-fold site of Hf, with 7 O at 2.04 to 2.30 Å. One Si lies 0.66 Å from a 7-fold site of Hf, with 3 O at 1.65 to 1.67 Å. Those two atoms are 2.87 Å apart.", "relaxation_is_a_rough_one_from_an_extended_curve_in": "HSE06, DD-r²SCAN, HISS and r²SCAN", "relaxation_energy_eV": {"HSE06": 2.38, "DD-r²SCAN": 3.03, "HISS": 3.22, "r²SCAN": 2.37}, "phonon_energy_meV": {"HSE06": 30, "DD-r²SCAN": 31, "HISS": 32, "r²SCAN": 30}, "Huang_Rhys_factor": {"HSE06": 72.0, "DD-r²SCAN": 91.0, "HISS": 94.0, "r²SCAN": 73.0}}], "electron_capture": {"reaction": "Sc_Hf–Si_Hf(-1) + e⁻ → Sc_Hf–Si_Hf(-2)", "centre": "repulsive", "energy_released_eV": {"HSE06": 1.08, "DD-r²SCAN": 1.63, "HISS": 1.36, "r²SCAN": 0.79}, "barrier_rests_on_an_extended_curve_in": "HSE06, DD-r²SCAN, HISS and r²SCAN", "Marcus's_barrier_eV": {"HSE06": 0.13, "DD-r²SCAN": 0.07, "HISS": 0.14, "r²SCAN": 0.19}, "absorbed_light_that_frees_the_carrier_eV": {"HSE06": 2.91, "DD-r²SCAN": 3.48, "HISS": 3.3, "r²SCAN": 2.48}, "direct_multiphonon_cross_section_at_300_K_cm²": {"HSE06": 5.1e-22, "DD-r²SCAN": 8e-21, "HISS": 3e-23, "r²SCAN": 4.4e-23}, "its_range_among_the_hybrids_in_decades": 2.4, "in_HSE06": {"coupling_eV_per_u½Å": 0.022, "coupling_taken_at": "Sc_Hf–Si_Hf(-2)", "Sommerfeld_factor_at_300_K": 0.009, "coefficient_at_300_K_cm³_per_s": 4.7e-15, "cross_section_cm²": {"150 K": "under 1e-24", "450 K": 5.1e-20}, "its_activation_energy_near_300_K_eV": 0.34}}, "hole_capture": {"reaction": "Sc_Hf–Si_Hf(-2) + h⁺ → Sc_Hf–Si_Hf(-1)", "centre": "attractive", "energy_released_eV": {"HSE06": 4.64, "DD-r²SCAN": 4.95, "HISS": 5.21, "r²SCAN": 3.79}, "barrier_on_the_curves_eV": {"HSE06": "not found, as the level stops moving", "DD-r²SCAN": "not found, as the level stops moving", "HISS": "not found, as the level stops moving", "r²SCAN": "not found, as the level stops moving"}, "Marcus's_barrier_eV": {"HSE06": 0.76, "DD-r²SCAN": 0.65, "HISS": 0.67, "r²SCAN": 0.39}, "emitted_light_eV": {"HSE06": 2.81, "DD-r²SCAN": 3.1, "HISS": 3.28, "r²SCAN": 2.11}, "its_width_at_0_K_eV": {"HSE06": 0.41, "DD-r²SCAN": 0.41, "HISS": 0.41, "r²SCAN": 0.41}, "no_cross_section": "The curves give none."}, "agreement_between_methods": {"the_level_lies": {"in the gap's upper half": "HSE06, DD-r²SCAN, HISS and r²SCAN"}, "the_electron's_capture_is": {"not inverted": "HSE06, DD-r²SCAN, HISS and r²SCAN"}, "the_hole's_capture_is": {"inverted": "HSE06, DD-r²SCAN, HISS and r²SCAN"}, "range_of_λ_among_the_hybrids_as_percent_of_its_mean": 20}, "atoms_in_HSE06": {"orbital_that_takes_the_carrier": "By Löwdin's projections at x = 0.5 and one k-point, which can make like atoms differ, it has 49% on Si1 (mostly s) and 7% on O4 (mostly p), and 4% on the half of the atoms that is furthest from the defect.", "bonds_and_near_distances_that_change_most_Å_from_-1_to_-2": ["O4–Si1 1.839 → 2.794", "O5–Si1 1.926 → 2.718", "Hf4–O4 2.769 → 2.088", "O5–Hf2 2.375 → 2.138", "Hf1–O5 2.348 → 2.139", "O4–Hf3 2.323 → 2.133"], "columns": "atom | place at x = 0, in Å from the defect's middle | move to x = 1, in Å | moments at x = 0 and 1, in μB | Bader charges likewise", "nearest_atoms": ["Sc1 | -1.10 0.23 -1.02 | -0.08 0.01 -0.05 | 0.00 0.01 | 2.17 2.16", "Si1 | 1.10 -0.23 1.02 | -0.36 -0.14 -0.06 | 0.00 0.56 | 3.26 2.51", "O1 | 0.33 -1.52 1.87 | -0.19 -0.13 -0.01 | 0.00 0.06 | -1.53 -1.55", "O2 | -0.24 0.85 0.90 | -0.21 -0.08 0.02 | 0.00 0.06 | -1.50 -1.54", "O3 | 0.61 -0.80 -0.58 | -0.06 -0.12 -0.03 | 0.00 0.05 | -1.48 -1.54", "O4 | 1.97 0.81 2.26 | 0.10 0.55 0.44 | 0.00 0.04 | -1.51 -1.36", "O5 | 2.69 -1.16 0.43 | 0.38 -0.29 -0.39 | 0.00 0.03 | -1.49 -1.38", "O6 | 0.06 1.74 -1.78 | -0.01 -0.01 0.05 | 0.00 0.00 | -1.36 -1.37", "O7 | -2.65 1.34 -0.02 | -0.06 0.02 -0.01 | 0.00 0.00 | -1.41 -1.41", "O8 | -1.79 -1.27 -2.44 | -0.01 0.02 -0.01 | 0.00 0.00 | -1.41 -1.41", "O9 | -2.22 -1.34 0.20 | -0.03 -0.03 -0.01 | 0.00 0.00 | -1.40 -1.41", "O10 | -2.29 1.29 -2.69 | 0.00 0.00 0.01 | 0.00 0.00 | -1.41 -1.41", "O11 | 2.47 1.43 -0.15 | 0.06 0.02 0.05 | 0.00 0.03 | -1.38 -1.37", "Hf1 | 1.72 -2.32 -1.38 | 0.09 -0.05 -0.07 | 0.00 0.01 | 2.76 2.77", "Hf2 | 3.96 0.25 -1.00 | -0.01 -0.04 0.02 | 0.00 0.01 | 2.76 2.77", "Hf3 | 3.12 0.14 4.16 | -0.01 0.08 0.01 | 0.00 0.01 | 2.77 2.76", "Hf4 | 0.85 2.83 3.79 | 0.09 -0.06 -0.04 | 0.00 0.01 | 2.74 2.76"]}, "curves_in_HSE06": {"columns": "x | Q in u½Å | the cell's energy in eV above its own minimum, of Sc_Hf–Si_Hf(-1) | of Sc_Hf–Si_Hf(-2). Brackets mark a point that the curve leaves out, as one charge's electrons are changing their state there or before it, and a dash one that wasn't obtained.", "points": ["-0.42 | -2.70 | 2.675 | (4.025)", "-0.34 | -2.17 | 1.459 | (2.810)", "-0.24 | -1.57 | 0.628 | (1.979)", "-0.18 | -1.19 | 0.317 | (1.669)", "0.00 | 0.00 | 0.000 | (1.341)", "0.17 | 1.07 | 0.133 | (1.399)", "0.33 | 2.14 | 0.401 | 1.253", "0.50 | 3.21 | 0.694 | 0.836", "0.67 | 4.28 | 0.972 | 0.414", "0.83 | 5.35 | 1.243 | 0.114", "1.00 | 6.42 | 1.549 | 0.000", "1.19 | 7.64 | 2.033 | 0.181", "1.34 | 8.60 | 2.617 | 0.633", "1.49 | 9.55 | 3.478 | 1.435", "1.63 | 10.47 | 4.685 | 2.639"]}, "host_crystal": {"primitive_cell_Å": ["5.1136 0.0000 -0.0068", "0.0000 5.1816 0.0000", "-0.8647 0.0000 5.2237"], "supercell_matrix": [[-1, 2, -1], [1, 2, 1], [2, -1, -1]], "nearest_image_Å": 12.4, "means_over_directions_in_r²SCAN": {"optical_permittivity": 4.55, "static_permittivity": 17.6, "mean_longitudinal_optical_phonon_meV": 83}, "masses_of_one_band_and_valley_in_HSE06": {"electron": {"density_of_states": 1.6, "harmonic_mean": 1.3}, "hole": {"density_of_states": 3.1, "harmonic_mean": 2.7}}}, "notes_on_the_results": {"notes_with_values_in_HSE06_unless_they_name_another_method": ["This Sc_Hf–Si_Hf(-1) lies 0.21 eV above the lowest that was found at that charge, and so is metastable. The level between the two charges' lowest states is at 4.85 eV from the valence band's edge.", "In HSE06, DD-r²SCAN, HISS and r²SCAN the level stops moving along the line before it reaches the valence band. An excited state, which an extended curve may follow, or other motions could still take it there, so this doesn't show that holes are captured slowly.", "In HSE06, DD-r²SCAN, HISS and r²SCAN an atom moves by over 0.6 Å, so one straight vibration describes the change only roughly."]}, "run_times": ["HSE06 relaxation and search for lower electronic states in our DFT code, 4 runs (144 atoms): 29 to 45 s each on one H100.", "HSE06 in our DFT code: both charges' relaxations, the points of both curves, and the searches for lower electronic states (144 atoms): 264 s on one H100.", "HSE06 relaxation of the perfect supercell, and band edges in the primitive cell, in our DFT code (144 atoms): 19 s on one H200.", "HSE06 electron–phonon couplings with the band edges in our DFT code (144 atoms): 113 s on one H100.", "DD-r²SCAN in our DFT code: both charges' relaxations, the points of both curves, and the searches for lower electronic states (144 atoms): 344 s on one H100.", "DD-r²SCAN relaxation of the perfect supercell, and band edges in the primitive cell, in our DFT code (144 atoms): 17 s on one H200.", "HISS in our DFT code: both charges' relaxations, the points of both curves, and the searches for lower electronic states (144 atoms): 319 s on one H100.", "HISS relaxation of the perfect supercell, and band edges in the primitive cell, in our DFT code (144 atoms): 49 s on one H200.", "r²SCAN in our DFT code: both charges' relaxations, the points of both curves, and the searches for lower electronic states (144 atoms): 1,586 s on 32 vCPUs (AMD EPYC 9755).", "r²SCAN relaxation of the perfect supercell, and band edges in the primitive cell, in our DFT code (144 atoms): 20 s on 32 vCPUs (AMD EPYC)."]}